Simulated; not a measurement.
{"formula": "MoS2", "space_group": "P6_3/mmc", "property": "one free layer's structure and bands, and the energy to peel it off the crystal", "method": {"name": "r²SCAN+rVV10, with HSE06 for the gap that is marked so", "program": "dft", "known_error": "In our tests its exfoliation energies lay within the wide scatter of measurements for three crystals and 35% under the one measurement for a fourth, the gaps of 11 monolayers were on average a fifth narrower than tunnelling spectra give on a substrate (which itself narrows them), and the ionisation energies of three dichalcogenides were within 0.15 eV of the usual values on a substrate, so that with the narrow gaps their affinities came out 0.4 to 0.6 eV too large, while wide-gap BN's ionisation energy was 1.5 eV too small. Those tests were all without HSE06."}, "notes": ["The layer's values leave out spin–orbit coupling.", "The shortest contact between the crystal's layers is S–S.", "The layer was relaxed with about 14 Å of vacuum between its images, keeping its symmetry, and wasn't tested for distortions or unstable vibrations. Its cell is converged to about 0.3% by its stress, with any steps made between relaxations in fixed cells.", "The space group and the ground state are the bulk crystal's, as are the sizes of the errors in the later notes, though their warnings about the method hold for the layer too."], "caution": "Some of these results are doubtful; see the notes after them.", "structure": {"free_layer": {"layer_group_in_its_standard_setting": "p-6m2", "cell": {"a": 3.176, "b": 3.176, "gamma": 120.0}, "columns": ["element", "x", "y", "height_Å"], "atoms": [["Mo", 0.0, 0.0, 0.0], ["S", 0.6667, 0.3333, -1.554], ["S", 0.6667, 0.3333, 1.554]], "relaxed_in": "r²SCAN+rVV10"}, "bulk_crystal": {"cell": {"a": 3.176, "c": 12.515}, "sites": [["Mo", "2b", 0, 0, 0.25], ["S", "4f", "1/3", "2/3", 0.1258]], "relaxed_in": "r²SCAN+rVV10", "starting_structure": "a calculated one from the Materials Project"}}, "values": {"exfoliation_energy_meV_per_Å2": 20.8, "exfoliation_energy_meV_per_atom": 61, "exfoliation_energy_from_a_better_stacking_meV_per_Å2": 22.5, "layer_band_gap_eV": 1.73, "layer_gap_is_direct": null, "layer_least_direct_gap_eV": 1.79, "layer_least_direct_gap_at": "K", "layer_band_gap_hse06_eV": 2.14, "layer_ionisation_energy_eV": 6.15, "layer_electron_affinity_eV": 4.42, "layer_magnetic_order": "none", "layer_thickness_between_outermost_nuclei_Å": 3.11, "layer_strain_when_freed_percent": 0.0, "layer_spacing_in_the_crystal_Å": 6.26, "shortest_contact_between_layers_Å": 3.64}, "ground_state": {"method": "r²SCAN+rVV10", "program": "dft", "energy_above_hull_meV_per_atom": 5, "magnetic_order": "none"}, "notes_on_the_results": {"notes": ["By an estimate from runs of rigid layers, the crystal would gain 1.7 meV/Å² by sliding its layers to another stacking.", "The layer's gap comes out indirect, with its valence top at Γ and its conduction bottom at K, but by under 0.1 eV, too little for the method to settle.", "In HSE06, by the DFT code, at the same positions and without spin–orbit coupling, the layer's gap is 2.14 eV, direct or nearly so. The crystal's gap in HSE06 is 1.44 eV.", "The remaining notes are on the crystal's structure and ground state.", "The crystal lies 5 meV per atom above another structure of this formula, a measured one (COD 1531960) in space group P6_3/mmc too but with its atoms arranged differently.", "At its size, the gap in r²SCAN+rVV10 is typically 20 to 40% too narrow, by our tests, and can be under half the real one."]}, "run_times": {"this_property": ["r²SCAN+rVV10 single point, 6 runs: from 3 s to 12 s (both of those: 6 atoms, 147 k-points) on 4 vCPUs (AMD EPYC), summing to 44 s.", "r²SCAN+rVV10 relaxation in a fixed cell, 2 runs (3 atoms, 49 k-points, cell with vacuum): 7 s (2 steps) and 10 s (4 steps) on 4 vCPUs (AMD EPYC).", "r²SCAN+rVV10 single point with band energies, 2 runs (3 atoms, 49 k-points, cell with vacuum): 4 s (bands at 15 k-points) and 7 s (bands at 67 k-points) on 4 vCPUs (AMD EPYC).", "HSE06 single point with band energies, 2 runs: 22 s (3 atoms, 98 k-points, bands at 3 k-points, cell with vacuum) and 26 s (6 atoms, 243 k-points, bands at 2 k-points) on 16 vCPUs (AMD EPYC).", "Together these used 18 vCPU-minutes."]}}